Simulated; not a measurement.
{"series": "H2* + F* → HF* + H* on Mo(321)", "what_changes": "the layer that covers the face", "about": "These values are gathered from the members' own records, and the series may have further members that aren't given here. A pair of members is compared in the methods that have both. The methods disagree on it if two put it in opposite orders, each by more than any stated margin, and it's otherwise too close to tell if one is within that margin. Signs are counted likewise. A percentage is null where the mean size is within the margin. Agreement between methods doesn't show that they're right.", "quantities": [{"quantity": "the top above the reactants, in eV", "methods_and_checks": ["Plane-wave PAW DFT. rev-vdW-DF2 made the structures and vibrations, from starts that learned potentials proposed, and r²SCAN+rVV10, optB88-vdW and RPBE are single points on those structures. optB88-vdW is close kin to rev-vdW-DF2, so their agreement shows little. RPBE has no dispersion, so it binds large fragments too weakly, to the slab and to each other. A star marks what is adsorbed. Energies are electronic, with no zero-point energy unless they say so. PET-MAD ran with D3 dispersion. A covered cell keeps its whole layer, and no barrier to getting through that is counted. Against 15 barriers of small molecules on Ru, Rh, Ir and NiAl, derived from measurements (three are those of functionals that match molecular beams, one of them RPBE), the mean absolute error was 0.41 eV (46% of the mean size) in rev-vdW-DF2, 0.50 (55%) in r²SCAN+rVV10, 0.35 (39%) in optB88-vdW and 0.16 (18%) in RPBE. On average rev-vdW-DF2 put the 7 from the gas 0.56 eV (77%) too low, the 5 splittings on the surface 0.29 eV (31%) too low and the 3 recombinations 0.28 eV (22%) too high. In rev-vdW-DF2, 29 differences between them of over 0.2 eV (0.87 on average) were 58% off, and 86% had the right sign. So rev-vdW-DF2 missed our pass mark (0.2 eV and 25%, with differences under 50% off and 85% right in sign). RPBE met it. Trends between faces are barely tested. No measured case had a halogen, a precursor or a large ligand, or was on Mo or a silicide. That check is of clean faces. Among spectators only two values were checked, water's binding among O on Ru and CO's barrier to burning among O on Rh (with 0.44 of a layer, against the measured 0.5), and the mean absolute error was 0.18 eV (20% of the mean size) in rev-vdW-DF2, 0.33 (37%) in r²SCAN+rVV10, 0.18 (21%) in optB88-vdW and 0.27 (30%) in RPBE. These are too few for a pass."], "members": [{"member": "none", "rev-vdW-DF2": 1.39, "r²SCAN+rVV10": 1.5, "optB88-vdW": 1.42, "RPBE": 1.31}, {"member": "F*, 12 in the cell, or 10.8 a nm²", "note": "Its own record lists doubts.", "rev-vdW-DF2": 0.95, "r²SCAN+rVV10": 0.94, "optB88-vdW": 1.07, "RPBE": 1.11}], "agreement": {"margin": 0.05, "all methods but RPBE": {"on_each_member's_sign": {"agree": 2, "disagree": 0}, "on_each_pair's_order": {"agree": 1, "disagree": 0}}, "all methods": {"on_each_member's_sign": {"agree": 2, "disagree": 0}, "on_each_pair's_order": {"agree": 1, "disagree": 0}}, "r²SCAN+rVV10 against rev-vdW-DF2": {"on_each_member's_sign": {"agree": 2, "disagree": 0}, "on_each_pair's_order": {"agree": 1, "disagree": 0}, "mean_difference": 0.05, "mean_absolute_difference_as_percent_of_the_mean_size": 5.1, "mean_absolute_difference_in_changes_between_members_as_percent_of_their_mean_size": 27.3}, "optB88-vdW against rev-vdW-DF2": {"on_each_member's_sign": {"agree": 2, "disagree": 0}, "on_each_pair's_order": {"agree": 1, "disagree": 0}, "mean_difference": 0.075, "mean_absolute_difference_as_percent_of_the_mean_size": 6.4, "mean_absolute_difference_in_changes_between_members_as_percent_of_their_mean_size": 20.5}, "RPBE against rev-vdW-DF2": {"on_each_member's_sign": {"agree": 2, "disagree": 0}, "on_each_pair's_order": {"agree": 1, "disagree": 0}, "mean_difference": 0.04, "mean_absolute_difference_as_percent_of_the_mean_size": 10.3, "mean_absolute_difference_in_changes_between_members_as_percent_of_their_mean_size": 54.5}}}]}